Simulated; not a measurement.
{"title": "Selective deposition: H₂ [hydrogen] on what WCl₅ [tungsten pentachloride] leaves on amorphous HfO₂ with 6.7 OH per nm²", "notation": "A star marks what is bound to the surface. Where an atom is called the face's, it may be the fragment's.", "series": [{"series": "Selective deposition: H₂ [hydrogen] on what WCl₅ [tungsten pentachloride] leaves on each surface", "what_changes": "the surface"}, {"series": "Selective deposition: H₂ [hydrogen] on what each precursor leaves on amorphous HfO₂ with 6.7 OH per nm²", "what_changes": "the precursor"}, {"series": "Selective deposition: each co-reactant on what WCl₅ [tungsten pentachloride] leaves on amorphous HfO₂ with 6.7 OH per nm²", "what_changes": "the co-reactant"}], "method": {"slab": "The slab was cut from a glass that the learned potential PET-MAD-S 1.6 quenched from the melt, and that r²SCAN+rVV10 relaxed to zero stress. Its lower part is held, and carries three split water molecules. That potential placed the water, and annealed the slab, and r²SCAN+rVV10 then chose among several forms. It carries the product of the fastest first reaction that was found, WCl₅ → WCl₄* + Cl*. For this record DFT relaxed all but the 49 held atoms of the slab's 111 (Hf₂₈WH₁₄O₆₃Cl₅), in a periodic cell of 11.05 by 10.82 Å at 92° (1.19 nm²) that is 30 Å high.", "dft": "Plane-wave PAW DFT in our DFT code, with a cutoff of 540 eV (around which the plane waves fade out), the Γ point alone, Gaussian smearing of 0.01 eV and a dipole correction. Each gas is one molecule in a box, at the same cutoff. Structures were converged on r²SCAN+rVV10's own forces, to 0.03 eV/Å unless a doubt says otherwise, by our optimiser, in which a learned potential only chooses the next point. Each energy is then a single point with a search for lower electronic states, magnetic ones included. The values in HSE06-D3(BJ), optB88-vdW, rev-vdW-DF2 and ωB97M-V are such single points on r²SCAN+rVV10's structures, and not those methods' own minima or saddles. VASP 6.6.1 repeated r²SCAN+rVV10's single points, with its own PAW datasets and a cutoff of 600 eV.", "search_for_poses": "The bound state is the lowest unreacted one that the searches for reactions met, so only places near the reacting sites were tried.", "search_for_reactions": "The sorts of reaction were chosen by rule, from the molecule's groups and the face's sites. Each was searched with the potential PET-MAD (PET-MAD-S 1.6, learned from r²SCAN without spin), with D3(BJ) added, from many docked starts at a few sites of each kind, by climbing from half-made bonds and by driving them. A second search with a learned potential proposed further paths. DFT followed the likeliest paths of the likeliest sorts, going by their tops and by how firmly their products are held. A product is its own path's, and a lower one may lie at another site. A saddle has a negative curvature in DFT, and was followed down on both sides. No barrier was searched for between the gas, the bound state and a path's own start. A lower path, or another reaction altogether, may exist.", "warnings": "The optimiser's points go through the program's interface for dynamics, which can warn of a trajectory's energy whenever the search jumps to an unrelated structure. A real change of electronic state at a given structure shows against its single point, and is then listed as a doubt.", "states": "All of these are r²SCAN+rVV10's, unless a key names another method. An atom's number is its place in the cell, and a bonded neighbour is any atom within about 1.3 times the sum of the covalent radii, which at a saddle can be a mere contact. Energies count from the surface before the step, with any arriving gas far away. An imaginary wavenumber is from DFT's curvature along a direction that the optimiser's model gave, so its size is a lower limit. Atoms' moments are Hirshfeld's. A slab's gap and edges are those of the whole thin slab at its k-points, surface states and underside included, so they aren't the material's own. Where a molecule has no bound empty level, its LUMO is a state of its box. The dipole is the whole cell's, and is positive where its positive end is on top. Lists of vibrations hold the other atoms still, and so can give a smaller imaginary one. Positions are those of the molecule and the atoms that hold it, with the vacuum along +z."}, "known_errors": ["This method's transition states missed our check against measurements: r²SCAN+rVV10 put 18 of 19, mostly of small molecules on silicon and metals, lower against the gas than experiments do, and was off by 0.38 eV on average (76% of their mean size, or 3.7 decades in a rate at 250 °C), and rev-vdW-DF2 by 0.30 eV (59%). A second check judged r²SCAN+rVV10's mean errors by pass marks that we fixed beforehand. Its measurements are mostly of small molecules, and its desorptions mostly of weakly bound ones, near 200 K. The 55 free-energy barriers to desorption from metals were 22% off, mostly too high, which passes, but is no better than guessing one value for all (rev-vdW-DF2 was 30% off, mostly too low, and misses). Without Au and Ag r²SCAN+rVV10's error is 32%, which would miss. The 31 on bare oxides and graphite were 18% off, which passes (rev-vdW-DF2 was 29% off, and misses). The 20 prefactors of desorption were 1.5 decades off, mostly too high, which only just passes, but is no better than guessing one value for all. The 16 free-energy barriers to a first reaction on metals were 26% off, mostly too low, which misses (rev-vdW-DF2 was 26% off, mostly too low, and misses). The 14 free-energy barriers to a layer's decomposition on metals were 51% off, mostly too high, which misses, and is no better than guessing one value for all (rev-vdW-DF2 was 50% off, and misses). The worst was four times too high, in a perfect layer that left its fragments no free site, and 3 more layers gave no value. The 10 chances that a precursor reacts at a collision were 4.2 decades off, too high in 8, which misses, and is no better than guessing one value for all (rev-vdW-DF2 was 4.0 decades off, too high in 8, and misses). About half of those references are our estimates from the dose that saturates a face, whereas the calculation is for its best site. The 12 chances that H₂ or CH₄ reacts at a collision with a metal were 1.6 decades off, too high in 12, which passes (rev-vdW-DF2 was 1.0 decades off, too high in 10, and passes). The 43 full layers' densities were 27% off, which misses. On metals the outcome was right for 42 of 43 molecules that react on heating, and 18 of 27 that leave whole, which misses. Another 5 of its slowest cases hadn't ended. No rate was checked for a precursor of Mo, Ru or Hf, on a native oxide, or for any precursor on a layer.", "In r²SCAN+rVV10, 39 bound states moved by 0.02 eV on average (1% of the binding), and by 0.2 eV at most. The tops of 34 fastest reactions moved by 0.11 eV (11% of the barrier): four were lower by 0.1 to 0.5 eV, and three were higher, the worst by 0.8 and 1.2 eV. Once a slower reaction's top fell by 0.5 eV, which made it the fastest. Both searches share their potentials and their rules for sites, so they can miss the same path.", "Outside the rates, energies are electronic ones, extrapolated to no smearing, with no zero-point, thermal or entropy terms and no spin–orbit coupling. They hold for this slab and coverage, and the slab's size wasn't varied for this case.", "The face is one ideal slab, without steps, defects or impurities other than any that its description names, and it carries one such molecule in each cell.", "These are calculated steps on ideal slabs, and no forecast of whether or where a film grows, even where the methods agree. A rule that we built on such steps called 22 of 50 published cases of selective deposition rightly (44%), where always saying “no selectivity” gets 25."], "doubts": ["This is one patch of 1.2 nm² of one glass, whose sites differ from each other and from other patches'."], "binding": {"value": {"quantity": "adsorption energy, which is negative where it binds. With its sign turned it's the barrier to desorption, if none lies in the way of adsorption", "eV": {"r²SCAN+rVV10": -0.06, "HSE06-D3(BJ)": -0.07, "optB88-vdW": -0.04, "rev-vdW-DF2": -0.03, "ωB97M-V": -0.07, "r²SCAN+rVV10 in VASP": -0.06}, "agreement": "The slab's 5 methods with dispersion agree on the sign, and span 0.04 eV, about a value near zero."}, "held_by": "no bond or hydrogen bond, going by distances", "shortest_distances_Å": {"its H to the face's W": 2.89}, "states": {"the surface alone": {"bonded_neighbours_Å": {"W106": "O100 1.70, Cl111 2.32, Cl108 2.32, Cl110 2.35, Cl109 2.37"}, "bader_charges_e": {"W106": 2.37}, "moments_muB": {"cell": 1.0, "W106": 0.77}, "gap_eV": {"r²SCAN+rVV10": 1.72, "HSE06-D3(BJ)": 2.74}, "band_edges_from_the_vacuum_eV": {"r²SCAN+rVV10": {"highest_filled": -5.66, "lowest_empty": -3.94}, "HSE06-D3(BJ)": {"highest_filled": -6.38, "lowest_empty": -3.64}}, "dipole_e_Å": -0.14}, "the free molecule": {"bonded_neighbours_Å": {"H112": "H113 0.74", "H113": "H112 0.74"}, "bader_charges_e": {"H112": 0.0, "H113": 0.0}, "homo_lumo_gap_eV": {"r²SCAN+rVV10": 10.91, "HSE06-D3(BJ)": 11.49}}, "the bound molecule": {"bonded_neighbours_Å": {"W106": "O100 1.70, Cl108 2.32, Cl111 2.32, Cl109 2.37, Cl110 2.37", "H112": "H113 0.75", "H113": "H112 0.75"}, "bader_charges_e": {"W106": 2.38, "H112": 0.01, "H113": 0.0, "sum over the atoms from the gas": 0.01}, "moments_muB": {"cell": 1.0, "W106": 0.77}, "gap_eV": {"r²SCAN+rVV10": 1.71, "HSE06-D3(BJ)": 2.74}, "dipole_e_Å": -0.11}}, "vibrations": {"method": "r²SCAN+rVV10, harmonic, with imaginary wavenumbers written as negative", "moving_atoms": "H2", "zero_point_energy_less_the_reactants_eV": 0.06, "wavenumbers_per_cm": [4362, 459, 246, 181, 170, -79]}, "positions_Å": "O100 8.14 5.46 17.43; W106 8.95 4.66 18.68; Cl108 8.45 5.97 20.52; Cl109 9.86 2.81 17.53; Cl110 7.34 3.16 19.56; Cl111 11.10 5.53 18.80; H112 10.14 3.49 21.04; H113 10.31 2.94 20.58"}, "reactions": [{"sort": "transfer of its hydrogen to the fragment's Cl", "equation": "WCl₄* + H₂ → WHCl₃* + HCl", "reacting_bonds": {"where_the_path's_search_began": "at the grafted W, with the molecule's hydrogen going straight to the Cl", "bonds_to_form": ["H113–Cl109", "W106–H112"], "bonds_to_break": ["H112–H113"], "bonds_free_to_break_or_stay": ["W106–Cl109"]}, "outcome": "One saddle was found on the path. The product has a lower form, which DFT relaxed from another start, and the way to it wasn't calculated.", "values": [{"quantity": "barrier, from the bound molecule to the highest saddle", "eV": {"r²SCAN+rVV10": 1.21, "HSE06-D3(BJ)": 1.27, "optB88-vdW": 1.23, "rev-vdW-DF2": 1.19, "ωB97M-V": 1.43, "r²SCAN+rVV10 in VASP": 1.2}, "agreement": "The slab's 5 methods with dispersion span 0.24 eV, or 20% of r²SCAN+rVV10's value."}, {"quantity": "energy of the highest saddle, from the reactants apart", "eV": {"r²SCAN+rVV10": 1.15, "HSE06-D3(BJ)": 1.2, "optB88-vdW": 1.19, "rev-vdW-DF2": 1.17, "ωB97M-V": 1.36, "r²SCAN+rVV10 in VASP": 1.14}, "agreement": "The slab's 5 methods with dispersion agree on the sign, and span 0.21 eV, or 18% of r²SCAN+rVV10's value."}, {"quantity": "reaction energy with all the products on the surface, from the reactants apart", "eV": {"r²SCAN+rVV10": 0.93, "HSE06-D3(BJ)": 0.85, "optB88-vdW": 0.93, "rev-vdW-DF2": 0.92, "ωB97M-V": 0.91, "r²SCAN+rVV10 in VASP": 0.92}, "agreement": "The slab's 5 methods with dispersion agree on the sign, and span 0.08 eV, or 9% of r²SCAN+rVV10's value."}, {"quantity": "reaction energy with the by-product in the gas, from the reactants apart", "eV": {"r²SCAN+rVV10": 1.41, "HSE06-D3(BJ)": 1.32, "optB88-vdW": 1.43, "rev-vdW-DF2": 1.32, "ωB97M-V": 1.31, "r²SCAN+rVV10 in VASP": 1.4}, "agreement": "The slab's 5 methods with dispersion agree on the sign, and span 0.12 eV, or 9% of r²SCAN+rVV10's value."}, {"quantity": "the same, with the product in its settled form", "eV": {"r²SCAN+rVV10": 1.21, "HSE06-D3(BJ)": 1.09, "optB88-vdW": 1.23, "rev-vdW-DF2": 1.16, "ωB97M-V": 1.06, "r²SCAN+rVV10 in VASP": 1.2}, "agreement": "The slab's 5 methods with dispersion agree on the sign, and span 0.17 eV, or 14% of r²SCAN+rVV10's value."}, {"quantity": "desorption energy of the by-product, which includes the surface's relaxation afterwards, with no barrier searched for", "eV": {"r²SCAN+rVV10": 0.48, "HSE06-D3(BJ)": 0.48, "optB88-vdW": 0.49, "rev-vdW-DF2": 0.4, "ωB97M-V": 0.39, "r²SCAN+rVV10 in VASP": 0.48}, "agreement": "The slab's 5 methods with dispersion agree on the sign, and span 0.10 eV, or 21% of r²SCAN+rVV10's value."}], "states": [{"state": "the path's start", "is": "a minimum", "energy_eV": -0.06, "lengths_Å": {"H113–Cl109": 3.09, "W106–H112": 2.89, "H112–H113": 0.75, "W106–Cl109": 2.37}, "bonded_neighbours_Å": {"W106": "O100 1.70, Cl108 2.32, Cl111 2.32, Cl109 2.37, Cl110 2.37", "Cl109": "W106 2.37", "H112": "H113 0.75", "H113": "H112 0.75"}, "bader_charges_e": {"W106": 2.38, "Cl109": -0.61, "H112": 0.01, "H113": 0.0, "sum over the atoms from the gas": 0.01}, "moments_muB": {"cell": 1.0, "W106": 0.77}, "gap_eV": {"r²SCAN+rVV10": 1.71, "HSE06-D3(BJ)": 2.74}, "dipole_e_Å": -0.11}, {"state": "the saddle", "is": "a saddle", "energy_eV": 1.15, "lengths_Å": {"H113–Cl109": 1.57, "W106–H112": 1.85, "H112–H113": 0.97, "W106–Cl109": 3.13}, "angles_deg": {"H112–H113–Cl109": 171, "W106–Cl109–H113": 40, "H113–H112–W106": 95, "Cl109–W106–H112": 54}, "imaginary_wavenumber_per_cm": 210, "bonded_neighbours_Å": {"W106": "O100 1.71, H112 1.85, Cl108 2.27, Cl111 2.32, Cl110 2.37", "Cl109": "H113 1.57", "H112": "H113 0.97, W106 1.85", "H113": "H112 0.97, Cl109 1.57"}, "bader_charges_e": {"W106": 2.31, "Cl109": -0.56, "H112": -0.32, "H113": 0.3}, "moments_muB": {"cell": 1.0, "W106": 0.77}, "gap_eV": {"r²SCAN+rVV10": 1.73, "HSE06-D3(BJ)": 2.76}, "dipole_e_Å": 0.06}, {"state": "the path's end", "is": "a minimum", "energy_eV": 0.93, "lengths_Å": {"H113–Cl109": 1.33, "W106–H112": 1.72, "H112–H113": 1.42, "W106–Cl109": 4.06}, "bonded_neighbours_Å": {"W106": "O100 1.71, H112 1.72, Cl108 2.30, Cl111 2.32, Cl110 2.39", "Cl109": "H113 1.33", "H112": "W106 1.72", "H113": "Cl109 1.33"}, "bader_charges_e": {"W106": 2.26, "Cl109": -0.4, "H112": -0.36, "H113": 0.33}, "moments_muB": {"cell": 1.0, "W106": 0.78}, "gap_eV": {"r²SCAN+rVV10": 1.76, "HSE06-D3(BJ)": 2.78}, "dipole_e_Å": -0.18}, {"state": "the surface after the step", "is": "a minimum", "lengths_Å": {"W106–H112": 1.7}, "bonded_neighbours_Å": {"W106": "H112 1.70, O100 1.71, Cl108 2.31, Cl111 2.32, Cl110 2.39", "H112": "W106 1.70"}, "bader_charges_e": {"W106": 2.25, "H112": -0.34}, "moments_muB": {"cell": 1.0, "W106": 0.79}, "gap_eV": {"r²SCAN+rVV10": 1.82, "HSE06-D3(BJ)": 2.84}, "band_edges_from_the_vacuum_eV": {"r²SCAN+rVV10": {"highest_filled": -5.46, "lowest_empty": -3.64}, "HSE06-D3(BJ)": {"highest_filled": -6.16, "lowest_empty": -3.31}}, "dipole_e_Å": -0.33}, {"state": "the leaving gas", "is": "a molecule of HCl", "lengths_Å": {"H113–Cl109": 1.28}, "bonded_neighbours_Å": {"Cl109": "H113 1.28", "H113": "Cl109 1.28"}, "bader_charges_e": {"Cl109": -0.29, "H113": 0.29}, "homo_lumo_gap_eV": {"r²SCAN+rVV10": 7.77, "HSE06-D3(BJ)": 8.29}}, {"state": "the settled product", "bonded_neighbours_Å": {"W106": "O100 1.70, H112 1.70, Cl111 2.30, Cl110 2.35, Cl108 2.41", "H112": "W106 1.70"}, "bader_charges_e": {"W106": 2.24, "H112": -0.34}, "moments_muB": {"cell": 1.0, "W106": 0.79}, "gap_eV": {"r²SCAN+rVV10": 1.81, "HSE06-D3(BJ)": 2.84}, "dipole_e_Å": -0.16}], "vibrations_at_its_top": {"method": "r²SCAN+rVV10, harmonic, with imaginary wavenumbers written as negative", "moving_atoms": "H2Cl2W", "zero_point_energy_less_the_reactants_eV": 0.11, "wavenumbers_per_cm": [1806, 1605, 1038, 918, 641, 580, 391, 288, 197, 117, 105, 93, 80, 56, -195]}, "positions_Å": {"the saddle": "O100 8.16 5.43 17.46; W106 8.85 4.99 18.95; Cl108 8.27 6.65 20.38; Cl109 9.65 2.60 17.10; Cl110 7.17 3.62 19.93; Cl111 11.03 5.76 18.88; H112 9.79 3.48 19.47; H113 9.78 3.07 18.59", "the surface after the step": "O100 8.16 5.46 17.38; W106 8.87 5.02 18.88; Cl108 8.48 6.36 20.72; Cl110 7.19 3.57 19.77; Cl111 11.03 5.86 18.77; H112 9.66 3.53 18.66"}}], "rates": {"about": "Rates are by transition-state theory, from each named method's energies on r²SCAN+rVV10's structures, with a value for each temperature. The spread is the range of the methods' logarithms. rev-vdW-DF2 and optB88-vdW are close kin, so their agreement shows little. Gases are ideal, with their translation, rigid rotation, symmetry number and spin. Calculated vibrations are r²SCAN+rVV10's harmonic ones, of the whole molecule and of the surface's light atoms that it engages. A small imaginary one counts as real, and any under 50 cm⁻¹ is raised to that. Every site is taken to cover 0.2 nm², to match the calculated one, to ignore its neighbours and to trap each molecule that strikes it while it's empty. Desorption follows from that by detailed balance. “At once” marks a constant over kT/h, about 10¹³ s⁻¹, where this theory fails and no spread is given. A reaction's rate is how fast an unreacted site is converted for good, if that were its only reaction. A product can fall back until its by-product leaves, or until a further step uses it up, which is assumed to take a second. Only the time that a site spends unreacted is counted, so a rate can exceed that step's. The rate includes the wait for a molecule, so it can't exceed the collisions, and methods that all reach that limit may still differ on the barrier. Tunnelling, other conformers and a weakly bound molecule's free gliding are left out, so the spread isn't the whole error. These are single steps on an ideal face, and not rates of growth.", "celsius": [150, 250, 350, 450], "gas_pressure_Pa": 10, "log10_collisions_with_a_site_per_second": [5.3, 5.2, 5.2, 5.1], "the_whole_molecule": {"vibrations": "calculated", "entropy_of_adsorption_J_per_mol_K_at_250_C_and_1_bar": -78, "desorption": {"log10_rate_constant_per_second": {"r²SCAN+rVV10": ["at once", "at once", "at once", "at once"], "rev-vdW-DF2": ["at once", "at once", "at once", "at once"], "optB88-vdW": ["at once", "at once", "at once", "at once"], "HSE06-D3(BJ)": ["at once", "at once", "at once", "at once"], "ωB97M-V": ["at once", "at once", "at once", "at once"]}}, "log10_share_of_sites_taken_if_it_did_not_react": {"r²SCAN+rVV10": [-8.2, -8.2, -8.2, -8.1], "rev-vdW-DF2": [-8.6, -8.5, -8.4, -8.4], "optB88-vdW": [-8.5, -8.4, -8.3, -8.3], "HSE06-D3(BJ)": [-8.1, -8.1, -8.1, -8.1], "ωB97M-V": [-8.1, -8.1, -8.1, -8.1], "spread": [0.5, 0.4, 0.3, 0.3]}}, "reactions": [{"equation": "WCl₄* + H₂ → WHCl₃* + HCl", "vibrations": "calculated", "over_its_transition_state_from_the_bound_molecule": {"log10_prefactor_per_second_at_250_C": 10.6, "arrhenius_activation_energy_eV_at_250_C": {"r²SCAN+rVV10": 1.17, "rev-vdW-DF2": 1.15, "optB88-vdW": 1.19, "HSE06-D3(BJ)": 1.23, "ωB97M-V": 1.38}, "log10_rate_constant_per_second": {"r²SCAN+rVV10": [-3.3, -0.6, 1.2, 2.5], "rev-vdW-DF2": [-3.1, -0.4, 1.3, 2.6], "optB88-vdW": [-3.5, -0.8, 1.0, 2.3], "HSE06-D3(BJ)": [-4.0, -1.2, 0.7, 2.1], "ωB97M-V": [-5.9, -2.7, -0.6, 1.0], "spread": [2.8, 2.3, 1.9, 1.6]}}, "log10_reverse_rate_constant_per_second": {"r²SCAN+rVV10": [9.9, 10.3, 10.6, 10.8], "rev-vdW-DF2": [9.5, 10.0, 10.4, 10.6], "optB88-vdW": [9.4, 9.9, 10.3, 10.6], "HSE06-D3(BJ)": [8.2, 9.0, 9.5, 9.8], "ωB97M-V": [7.2, 8.1, 8.8, 9.3], "spread": [2.7, 2.2, 1.8, 1.5]}, "desorption_of_its_by_product": {"log10_prefactor_per_second_at_250_C": 15.0, "arrhenius_activation_energy_eV_at_250_C": {"r²SCAN+rVV10": 0.42, "rev-vdW-DF2": 0.34, "optB88-vdW": 0.43, "HSE06-D3(BJ)": 0.41, "ωB97M-V": 0.33}, "log10_rate_constant_per_second": {"r²SCAN+rVV10": [10.0, 10.9, 11.6, 12.0], "rev-vdW-DF2": [10.9, 11.7, 12.2, 12.6], "optB88-vdW": [9.9, 10.8, 11.5, 11.9], "HSE06-D3(BJ)": [10.0, 11.0, 11.6, 12.0], "ωB97M-V": [11.0, 11.8, 12.3, 12.6], "spread": [1.1, 1.0, 0.8, 0.7]}}, "log10_chance_that_a_colliding_molecule_reacts_before_it_leaves": {"r²SCAN+rVV10": [-17.0, -14.1, -12.2, -10.8], "rev-vdW-DF2": [-16.9, -14.2, -12.3, -10.9], "optB88-vdW": [-17.4, -14.4, -12.5, -11.1], "HSE06-D3(BJ)": [-17.4, -14.5, -12.6, -11.2], "ωB97M-V": [-19.2, -16.0, -13.8, -12.2], "spread": [2.3, 1.9, 1.6, 1.4]}, "log10_rate_per_site_per_second": {"r²SCAN+rVV10": [-11.7, -8.9, -7.0, -5.7], "rev-vdW-DF2": [-11.7, -9.0, -7.1, -5.8], "optB88-vdW": [-12.1, -9.2, -7.3, -5.9], "HSE06-D3(BJ)": [-12.1, -9.3, -7.4, -6.0], "ωB97M-V": [-13.9, -10.8, -8.6, -7.1], "spread": [2.2, 1.9, 1.6, 1.4]}}]}, "notes_on_the_results": {"doubts": ["The fragment is taken as given. By r²SCAN+rVV10 at 250 °C and 10 Pa it forms at 10^4.1 s⁻¹ for each site, and falls back at 10^3.9 s⁻¹."]}, "run_times": ["r²SCAN+rVV10 relaxation in our DFT code, with the learned potential PET-MAD choosing the steps, 6 runs (111 to 113 atoms): 154 to 505 s each on 16 vCPUs (AMD EPYC, Intel Xeon).", "r²SCAN+rVV10 single point in our DFT code, with a search for lower electronic states, 9 runs (111 to 113 atoms): 123 to 340 s each on 16 vCPUs (AMD EPYC, Intel Xeon).", "r²SCAN+rVV10 relaxation of a molecule in our DFT code, with the learned potential PET-MAD choosing the steps, 2 runs (2 atoms): 13 to 17 s each on 8 vCPUs (AMD EPYC).", "r²SCAN+rVV10 single point of a molecule in our DFT code, with a search for lower electronic states, 2 runs (2 atoms): 15 to 18 s each on 8 vCPUs (AMD EPYC).", "search for the step's paths with the learned potential PET-MAD and D3(BJ) (113 atoms): 2,432 s on 16 vCPUs (AMD EPYC).", "first guesses at the step's saddles with the learned potential PET-MAD and D3(BJ) (113 atoms): 325 s on 16 vCPUs (AMD EPYC).", "searches for saddles and their ends with a learned potential, and not DFT, 3 runs (113 atoms): 13 to 73 s each on one shared H100.", "checks of the proposed structures with the learned potential PET-MAD and D3(BJ) (113 atoms): 438 s on 8 vCPUs (AMD EPYC).", "r²SCAN+rVV10 search for saddles and their ends in our DFT code, with the learned potential PET-MAD choosing the steps (113 atoms): 2,315 s on 32 vCPUs (AMD EPYC).", "anneals by molecular dynamics, and relaxations with a learned potential, and not DFT (111 atoms): 24 s on one shared H100.", "rev-vdW-DF2 single point of a molecule in our DFT code, with a search for lower electronic states, 2 runs (2 atoms): 9 to 10 s each on 8 vCPUs (AMD EPYC).", "optB88-vdW single point of a molecule in our DFT code, with a search for lower electronic states, 2 runs (2 atoms): 9 to 10 s each on 8 vCPUs (AMD EPYC).", "HSE06-D3(BJ) single point of a molecule in our DFT code, with a search for lower electronic states, 2 runs (2 atoms): 9 s each on 8 vCPUs (AMD EPYC).", "ωB97M-V single point of a molecule in our DFT code, with a search for lower electronic states, 2 runs (2 atoms): 25 to 26 s each on 8 vCPUs (AMD EPYC).", "rev-vdW-DF2 single point in our DFT code, with a search for lower electronic states, 2 runs (111 atoms): 73 to 77 s each on 16 vCPUs (AMD EPYC).", "optB88-vdW single point in our DFT code, with a search for lower electronic states, 2 runs (111 atoms): 75 to 234 s each on 16 vCPUs (AMD EPYC, Intel Xeon).", "HSE06-D3(BJ) single point in our DFT code, with a search for lower electronic states, 2 runs (111 atoms): 505 to 972 s each on 16 vCPUs (Intel Xeon).", "ωB97M-V single point in our DFT code, with a search for lower electronic states, 2 runs (111 atoms): 1,952 to 1,973 s each on 16 vCPUs (AMD EPYC, Intel Xeon).", "rev-vdW-DF2 single points on 4 structures in our DFT code, with a search for lower electronic states (113 atoms): 1,004 s on 16 vCPUs (AMD EPYC).", "optB88-vdW single points on 4 structures in our DFT code, with a search for lower electronic states (113 atoms): 492 s on 16 vCPUs (AMD EPYC).", "HSE06-D3(BJ) single points on 4 structures in our DFT code, with a search for lower electronic states (113 atoms): 1,481 s on 16 vCPUs (AMD EPYC).", "ωB97M-V single points on 4 structures in our DFT code, with a search for lower electronic states (113 atoms): 14,736 s on 16 vCPUs (Intel Xeon).", "r²SCAN+rVV10 force constants by finite differences in our DFT code, 6 runs (111 to 113 atoms): 238 to 1,306 s each on 16 vCPUs (AMD EPYC, Intel Xeon).", "r²SCAN+rVV10 force constants by finite differences in our DFT code, 2 runs (2 atoms): 25 to 53 s each on 8 vCPUs (AMD EPYC, Intel Xeon)."]}